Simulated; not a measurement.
{"formula": "PrCd3P3", "space_group": "P6_3/mmc", "property": "phonon spectrum", "method": {"name": "harmonic phonons by finite displacements in r²SCAN", "program": "Our DFT code for the forces and phonopy 4.13 for the interpolation, with our own scripts for the force constants and sums", "known_error": "In our tests of r²SCAN on insulators without moments, the highest optical frequency at Γ, without any longitudinal shift, was typically 1.3% from the measured one (91 crystals) and the entropy at 298 K 1.2% (62), with nine in ten within about 6 and 4%, but one soft polar mode was 30% too low."}, "notes": ["The force constants are from frozen waves at 8 distinct wavevectors, on a superlattice that is at least 14 Å across.", "The LO–TO splitting is from Born charges and ε∞ found by perturbation theory in our DFT code with r²SCAN.", "The optical frequencies at Γ are without the shift of the longitudinal modes.", "The sums over the modes are given whether or not the crystal survives to each temperature, and leave out anharmonicity and thermal expansion.", "The sums also lack the part of the 4f electrons that are held in the core.", "An instability between the calculated wavevectors could be missed, as could a weak one to a uniform strain.", "The Debye temperature is that of a Debye spectrum with the same mean frequency, and can lie far from the usual one, which rests on the sound waves.", "The dispersion's lines are in the reciprocal axes of the conventional cell, and run from Γ up to the wave that doubles the primitive cell. A point with * is interpolated, which is least sure for the lowest branches, and can make a real mode imaginary. At ζ = 0 the longitudinal modes have their shift for that direction.", "Our tests of these vibrations against measurement had no crystal with a partly filled 4f shell in the core.", "The remaining notes are on the crystal's structure and ground state.", "Pr is calculated as trivalent, with its 4f electrons held in the core, so their moment and levels are left out. Its PAW file is pslibrary's, regenerated with an added f projector that was set by agreement with VASP."], "caution": "Some of these results are doubtful; see the notes after them.", "values": {"has_imaginary_modes": null, "highest_frequency_cm-1": 357, "optical_frequencies_at_gamma_cm-1": [11, 11, 12, 12, 26, 26, 39, 41, 58, 58, 64, 64, 71, 77, 83, 83, 84, 84, 122, 127, 144, 184, 208, 208, 208, 208, 244, 244, 244, 244, 247, 247, 250, 299, 304, 304, 304, 304, 311], "highest_longitudinal_frequency_at_gamma_cm-1": 321, "frequencies_at_zone_boundary_cm-1": {"A": [10, 10, 10, 10, 18, 18, 18, 18, 32, 32, 50, 50, 61, 61, 61, 61, 84, 84, 84, 84, 102, 102, 139, 139, 208, 208, 208, 208, 244, 244, 244, 244, 247, 247, 250, 250, 304, 304, 304, 304, 311, 311], "M": [30, 30, 39, 41, 64, 65, 66, 68, 70, 71, 73, 76, 85, 85, 87, 91, 95, 106, 108, 112, 146, 147, 156, 156, 203, 205, 206, 208, 236, 236, 251, 252, 266, 276, 278, 287, 301, 302, 330, 330, 332, 332], "L": [30, 30, 40, 40, 65, 65, 66, 66, 70, 70, 74, 74, 85, 85, 89, 89, 101, 101, 111, 111, 147, 147, 156, 156, 204, 204, 207, 207, 236, 236, 251, 251, 270, 270, 284, 284, 302, 302, 330, 330, 332, 332]}, "dispersion_cm-1": {"(ζ, 0, 0)": {"ζ = 0": [0, 0, 0, 11, 11, 12, 12, 26, 26, 39, 41, 58, 58, 64, 64, 71, 77, 83, 84, 84, 85, 121, 127, 144, 184, 208, 208, 208, 244, 244, 244, 244, 247, 247, 250, 268, 299, 304, 304, 304, 311, 321], "ζ = 1/4*": [34, 35, 41, 41, 47, 53, 53, 58, 62, 66, 68, 77, 80, 84, 84, 84, 92, 96, 106, 106, 109, 118, 129, 132, 190, 203, 209, 226, 232, 232, 246, 247, 258, 269, 276, 292, 293, 302, 321, 321, 328, 329], "ζ = 1/2": [30, 30, 39, 41, 64, 65, 66, 68, 70, 71, 73, 76, 85, 85, 87, 91, 95, 106, 108, 112, 146, 147, 156, 156, 203, 205, 206, 208, 236, 236, 251, 252, 266, 276, 278, 287, 301, 302, 330, 330, 332, 332]}, "(ζ, ζ, 0)": {"ζ = 0": [0, 0, 0, 11, 11, 12, 12, 26, 26, 39, 41, 58, 58, 64, 64, 71, 77, 83, 84, 84, 85, 121, 127, 144, 184, 208, 208, 208, 244, 244, 244, 244, 247, 247, 250, 268, 299, 304, 304, 304, 311, 321], "ζ = 1/3": [41, 41, 61, 61, 70, 70, 75, 76, 77, 77, 78, 82, 83, 84, 86, 86, 110, 110, 125, 125, 127, 127, 157, 157, 202, 202, 207, 207, 259, 259, 266, 267, 270, 270, 282, 282, 298, 298, 312, 312, 357, 357], "ζ = 1/2": [30, 30, 39, 41, 64, 65, 66, 68, 70, 71, 73, 76, 85, 85, 87, 91, 95, 106, 108, 112, 146, 147, 156, 156, 203, 205, 206, 208, 236, 236, 251, 252, 266, 276, 278, 287, 301, 302, 330, 330, 332, 332]}, "(0, 0, ζ)": {"ζ = 0": [0, 0, 0, 11, 11, 12, 12, 26, 26, 41, 47, 58, 58, 64, 64, 71, 77, 83, 83, 84, 84, 122, 127, 144, 208, 208, 208, 208, 244, 244, 244, 244, 247, 247, 250, 250, 304, 304, 304, 304, 311, 311], "ζ = 1/4*": [8, 8, 11, 11, 13, 13, 17, 24, 24, 40, 47, 59, 59, 59, 63, 63, 83, 83, 84, 84, 89, 114, 133, 143, 208, 208, 208, 208, 244, 244, 244, 244, 247, 247, 250, 250, 304, 304, 304, 304, 311, 311], "ζ = 1/2": [10, 10, 10, 10, 18, 18, 18, 18, 32, 32, 50, 50, 61, 61, 61, 61, 84, 84, 84, 84, 102, 102, 139, 139, 208, 208, 208, 208, 244, 244, 244, 244, 247, 247, 250, 250, 304, 304, 304, 304, 311, 311]}}, "density_of_states": {"bin_width_cm-1": 20, "percent_of_modes": [0, 6, 7, 17, 11, 8, 5, 4, 0, 2, 7, 3, 7, 6, 5, 6, 4, 2]}, "mean_frequency_cm-1": 161, "mean_frequency_by_element_cm-1": {"Pr": 98, "Cd": 92, "P": 252}, "debye_temperature_of_the_mean_frequency_K": 310, "widest_gap_cm-1": 27, "branch_groups": [{"branches": 24, "range_cm-1": [0, 157], "kinetic_energy_percent": {"Cd": 71, "Pr": 24}}, {"branches": 18, "range_cm-1": [184, 357], "kinetic_energy_percent": {"P": 93}}], "zero_point_energy_meV_per_atom": 30.0, "vibrational_free_energy_meV_per_atom": {"50 K": 29, "100 K": 23, "200 K": 0, "298 K": -34, "600 K": -181, "1000 K": -435}, "vibrational_entropy_J_per_K_mol_atoms": {"50 K": 6.4, "100 K": 15.3, "200 K": 28.6, "298 K": 37.6, "600 K": 54.4, "1000 K": 67.1}, "isochoric_heat_capacity_J_per_K_mol_atoms": {"50 K": 9.6, "100 K": 16.2, "200 K": 21.7, "298 K": 23.3, "600 K": 24.5, "1000 K": 24.8}, "isochoric_specific_heat_at_298_K_J_per_g_K": 0.286, "mean_on_site_force_constant_N_per_m": {"Pr": 92, "Cd": 79, "P": 124}, "rms_displacement_along_one_axis_at_298_K_Å": null, "rms_displacement_along_one_axis_at_0_K_Å": null, "rms_displacement_by_axis_at_298_K_Å": null}, "structure": {"cell": {"a": 4.294, "c": 21.169}, "sites": [["Pr", "2a", 0, 0, 0], ["Cd", "2c", "1/3", "2/3", 0.25], ["Cd", "4f", "1/3", "2/3", 0.6274], ["P", "2d", "1/3", "2/3", 0.75], ["P", "4f", "1/3", "2/3", 0.0792]], "relaxed_in": "r²SCAN", "starting_structure": "a measured one from the Crystallography Open Database"}, "ground_state": {"method": "r²SCAN", "program": "our DFT code", "energy_above_hull_meV_per_atom": 0, "magnetic_order_without_4f_moments": "none"}, "notes_on_the_results": {"notes": ["The zone's boundary is listed only where a wave doubles the cell. The softest mode there has 76% of its kinetic energy on Cd and 23% on P, and moves the atoms mostly perpendicular to c.", "A mode at Γ or on the zone's boundary is too soft, beside the calculation's noise, to be sure of its frequency or that it's real, so the displacements are unsettled and may be far off, and the sums at 50 to 200 K are less sure than the rest.", "The remaining notes are on the crystal's structure and ground state.", "At its size, the gap in r²SCAN is typically 20 to 40% too narrow, by our tests, and can be under half the real one."]}, "run_times": {"this_property": ["Our DFT code, r²SCAN single point (14 atoms, 216 k-points): 48 s on 4 vCPUs (Intel Xeon).", "Our DFT code, r²SCAN single point, 50 runs: from 33 s (14 atoms, 216 k-points) to 12 min (84 atoms, 36 k-points) on 16 vCPUs, summing to 3.1 h.", "Our DFT code, r²SCAN DFPT permittivity and Born charges with their ground state (14 atoms, 98 k-points, 784-point k-mesh for the field's response in a reduced basis): 3.5 min on 16 vCPUs (AMD EPYC).", "phonopy, phonon spectrum and thermal properties from given force constants (14 atoms): 3 s on 4 vCPUs (AMD EPYC).", "phonopy, phonon density of states from given force constants (14 atoms): 3 s on 4 vCPUs (AMD EPYC).", "phonopy, phonon dispersion from given force constants (14 atoms): 2 s on 4 vCPUs (AMD EPYC).", "Together these used 50 vCPU-hours."]}}